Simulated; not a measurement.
{"formula": "KB3O5", "space_group": "P2_1/c", "property": "relaxed structure and ground state", "method": {"name": "LDA", "program": "dft", "in_general": "The crystal is relaxed with density functional theory in a plane-wave PAW code, using LDA, the local density approximation, with spin. DFT starts from a learned potential's guess (PET-MAD or PET-OMat) where that lies near the starting structure, and from the starting structure too where the guess goes far. A few collinear magnetic orders are tried wherever a moment survives, and the relaxation keeps the starting symmetry unless such an order lowers it. All this is at 0 K, for perfectly ordered crystals, without zero-point energy, spin–orbit coupling, a Hubbard U or long-range dispersion forces.", "caveats": ["Its PAW files were made for PBE, and in tests two programs' LDA formation energies typically differed by 0.01 eV per atom, and by 0.02 in oxides."]}, "structure": {"cell": {"a": 9.095, "b": 6.584, "c": 20.803, "beta": 94.58}, "sites": [["K", "4e", 0.0671, 0.053, 0.2621], ["K", "4e", 0.2321, 0.6896, 0.5355], ["K", "4e", 0.401, 0.6866, 0.3808], ["B", "4e", 0.0132, 0.2004, 0.113], ["B", "4e", 0.1095, 0.1437, 0.8992], ["B", "4e", 0.1539, 0.0022, 0.4213], ["B", "4e", 0.1986, 0.0717, 0.6688], ["B", "4e", 0.2599, 0.2419, 0.5734], ["B", "4e", 0.3376, 0.2474, 0.9659], ["B", "4e", 0.3497, 0.7089, 0.2169], ["B", "4e", 0.4158, 0.0222, 0.2803], ["B", "4e", 0.4923, 0.2188, 0.3738], ["O", "4e", 0.0211, 0.0053, 0.8673], ["O", "4e", 0.0677, 0.1535, 0.3911], ["O", "4e", 0.0763, 0.1908, 0.67], ["O", "4e", 0.1191, 0.6969, 0.9143], ["O", "4e", 0.1204, 0.1867, 0.0642], ["O", "4e", 0.2165, 0.9164, 0.7106], ["O", "4e", 0.2339, 0.0955, 0.9358], ["O", "4e", 0.2761, 0.0472, 0.4599], ["O", "4e", 0.3014, 0.1157, 0.625], ["O", "4e", 0.3187, 0.8763, 0.259], ["O", "4e", 0.3662, 0.2056, 0.0343], ["O", "4e", 0.3857, 0.1025, 0.3396], ["O", "4e", 0.3864, 0.718, 0.654], ["O", "4e", 0.4747, 0.2258, 0.9353], ["O", "4e", 0.4676, 0.5853, 0.2499]], "relaxed_in": "LDA", "starting_structure": "one from the Crystallography Open Database (Filatov et al., 2004), in which we moved two misplaced O atoms to complete its borate groups", "before_relaxation": {"space_group": "P2_1/c", "cell": {"a": 9.319, "b": 6.648, "c": 21.094, "beta": 94.38}, "sites": [["K", "4e", 0.0681, 0.0364, 0.2601], ["K", "4e", 0.2305, 0.6987, 0.5378], ["K", "4e", 0.4034, 0.6857, 0.3836], ["B", "4e", 0.0176, 0.2026, 0.112], ["B", "4e", 0.106, 0.1423, 0.9003], ["B", "4e", 0.1471, 0.0038, 0.4208], ["B", "4e", 0.2006, 0.0729, 0.6672], ["B", "4e", 0.255, 0.2394, 0.5708], ["B", "4e", 0.3315, 0.2496, 0.9634], ["B", "4e", 0.3526, 0.7031, 0.2159], ["B", "4e", 0.4161, 0.0157, 0.279], ["B", "4e", 0.4854, 0.2147, 0.3722], ["O", "4e", 0.0178, 0.0047, 0.8698], ["O", "4e", 0.0616, 0.157, 0.3927], ["O", "4e", 0.0824, 0.194, 0.6693], ["O", "4e", 0.1127, 0.6931, 0.9129], ["O", "4e", 0.1206, 0.1919, 0.0627], ["O", "4e", 0.2214, 0.916, 0.7075], ["O", "4e", 0.2298, 0.0962, 0.9343], ["O", "4e", 0.2695, 0.0461, 0.4576], ["O", "4e", 0.2992, 0.1155, 0.6224], ["O", "4e", 0.3292, 0.8743, 0.2507], ["O", "4e", 0.36, 0.2093, 0.0316], ["O", "4e", 0.3835, 0.098, 0.3376], ["O", "4e", 0.3934, 0.7232, 0.6542], ["O", "4e", 0.4656, 0.2299, 0.9328], ["O", "4e", 0.4668, 0.5771, 0.2489]]}}, "values": {"volume_Å3_per_atom": 11.5, "density_g_per_cm3": 2.43, "formation_energy_eV_per_atom": -2.703, "band_gap_eV": 5.23, "least_direct_gap_eV": 5.23, "magnetic_order": "none"}, "notes_on_the_results": {"notes": ["Relaxed KB₃O₅: space group P2_1/c, 108 atoms in the primitive cell, 11.50 Å³ per atom, 2.43 g/cm³", "Neighbours: K1 has 7 O (6 at 2.56 to 2.77 and 1 at 3.22 Å) [2 more O at 3.57 Å]. K2 has 10 O (7 at 2.70 to 2.88 and 3 at 3.39 to 3.41 Å) [1 more O at 3.68 Å]. K3 has 10 O at 2.65 to 3.40 Å [1 more O at 3.67 Å]. B1, B6 and B7 have 4 O at 1.45 to 1.48 Å. B2, B3, B4, B5, B8 and B9 have 3 O at 1.34 to 1.40 Å. O1, O2, O9, O12 and O13 have 2 B at 1.35 to 1.46 Å (119 to 128° apart) and 2 K (1 at 2.74 to 3.01 and 1 at 3.22 to 3.41 Å). O3, O4 and O7 have 2 B at 1.35 to 1.48 Å (122 to 132° apart) and 2 K at 2.56 to 2.82 Å. O5, O6 and O15 have 2 B at 1.34 to 1.47 Å (122 to 123° apart) and 1 K at 2.69 to 2.91 Å. O8, O10, O11 and O14 have 2 B at 1.35 to 1.47 Å (117 to 126° apart) and 2 K at 2.57 to 3.15 Å. The shortest K–B distance is 3.02 Å and K–K 3.53 Å.", "DFT ends in this structure both from the starting structure and from a learned potential's guess.", "Formation energy: −2.703 eV per atom, from bcc K (space group Im-3m), α-rhombohedral B (space group R-3m) and O₂ molecules.", "Magnetism: no moments survive from a start with parallel spins.", "Band gap (LDA): 5.23 eV, direct, at Γ."]}, "run_times": {"this_calculation": ["The learned potential PET-MAD, first guess at the structure, which DFT may not use (108 atoms): 45 s on 4 vCPUs (AMD EPYC).", "LDA single point, 3 runs (108 atoms): from 27 s (32 k-points) to 36 s (8 k-points, spin-polarised) on 16 vCPUs (AMD EPYC), summing to 97 s.", "LDA relaxation, 2 runs (108 atoms): 25 s (9 k-points, 8 steps) and 41 s (8 k-points, 7 steps) on 16 vCPUs (AMD EPYC).", "LDA single point with band energies, 2 runs (108 atoms, 8 k-points): 21 s (bands at 5 k-points) and 47 s (bands at 54 k-points) on 16 vCPUs (AMD EPYC).", "Together these used 65 vCPU-minutes."]}}